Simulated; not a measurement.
{"formula": "SrVO3", "space_group": "Pm-3m", "property": "pair of antisites", "of": {"defect": "Sr and V on each other's sites", "charge": 0}, "method": {"name": "r²SCAN+U (U = 1 eV on V) supercell, relaxed in a fixed cell", "program": "dft", "known_error": "It wasn't checked against measurement; in seven tests a larger cell changed it by up to 0.34 eV, and may change it by more where the two atoms aren't neighbours or leave their sites."}, "notes": ["The remaining notes are on the crystal's structure and ground state.", "A real form can lie above another if it is made at high pressure or temperature. DFT can also misrank two forms, as r²SCAN puts rutile above anatase, and hcp Co above bcc.", "r²SCAN+U can choose the wrong magnetic order, or give one to a crystal that really has none.", "A U can give moments to a compound with one d electron that really has none, as it does the metal SrVO₃, and VO₂, whose ions really pair."], "caution": "The crystal's structure or ground state is in some doubt; see the notes after the results.", "values": {"energy_to_exchange_two_nearby_atoms_eV": null}, "structure": {"cell": {"a": 3.844}, "sites": [["Sr", "1a", 0, 0, 0], ["V", "1b", 0.5, 0.5, 0.5], ["O", "3c", 0, 0.5, 0.5]], "relaxed_in": "r²SCAN+U (U = 1 eV on V)", "starting_structure": "a measured one from the Crystallography Open Database"}, "ground_state": {"method": "r²SCAN+U", "program": "dft", "energy_above_hull_meV_per_atom": 12, "magnetic_order": "ferromagnetic"}, "notes_on_the_results": {"notes": ["Its energy isn't settled. The crystal itself has a lower form, into which the defect lets it relax. With both atoms back on their own sites, the supercell of 60 atoms relaxes to 11 meV per atom under the crystal, or 0.66 eV in all. There O has moved furthest, by 0.10 Å, and to within 0.1 Å the space group is Imm2. In a supercell of 60 atoms that repeats every 9.4 Å, the calculation gave 6.74 eV for the exchange of Sr–V (3.33 Å). The swap is set against the supercell relaxed without it, which lies 0.66 eV under the undistorted crystal. A lone swap's energy in this crystal may be very different, so nothing here counts as a value. A learned potential (PET-OMat) finds the crystal itself ready to distort, as DFT does, so DFT started from the undistorted crystal. Other minima weren't looked for, and one may be lower.", "The remaining notes are on the crystal's structure and ground state.", "The crystal lies 12 meV per atom above another structure of this formula, one built by analogy with a form of CaVO₃, in space group Cmmm.", "The V ions lie on a symmetry axis and, by a rough count from the net moment, may have their d level partly filled, and no run started from a Jahn–Teller distortion that alternates from ion to ion. So r²SCAN+U could have missed a gap that needs such a distortion, or an order of the orbitals or charges.", "The crystal comes out as a metal with its U, which suits insulators: a U favours moments, and an order of charges or orbitals that would open a gap can be missed."]}, "run_times": {"this_property": ["The learned potential PET-OMat, relaxations of a supercell with an antisite pair (60 atoms, 1 defect position): 37 s on 16 vCPUs (Intel Xeon).", "r²SCAN+U relaxation in a fixed cell, with its SCF unconverged (60 atoms, 3×3×3 k-mesh, spin-polarised): 6.2 min on 16 vCPUs (AMD EPYC).", "r²SCAN+U relaxation in a fixed cell (60 atoms, 3×3×3 k-mesh, spin-polarised, 35 steps): 3.1 h on 32 vCPUs (Intel Xeon).", "r²SCAN+U relaxation in a fixed cell (60 atoms, 3×3×3 k-mesh, spin-polarised, 12 steps): 69 min on 16 vCPUs (Intel Xeon).", "r²SCAN+U single point (60 atoms, 3×3×3 k-mesh, spin-polarised): 2.2 min on 16 vCPUs (AMD EPYC).", "r²SCAN+U single point, 2 runs (5 atoms, spin-polarised): 19 s (324 k-points) and 89 s (2,592 k-points) on 4 vCPUs (AMD EPYC).", "r²SCAN+U single point, 2 runs (60 atoms, 6×6×6 k-mesh, spin-polarised): 9.4 to 14 min each on 32 vCPUs.", "Together these used 133 vCPU-hours.", "Its runs, timed or not, include those on the perfect crystal."]}}